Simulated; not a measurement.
{"formula": "BaV2F8", "space_group": "C2/m", "property": "Bader charges", "method": {"name": "r²SCAN+U (U = 1 eV on V), with Bader's analysis of the density", "program": "our DFT code", "known_error": "In our tests on over 100 crystals, our DFT code's and VASP's mean charges of an element differed by 0.01 e in the median, and by about 0.3 e at most, in perchlorates, where our DFT code's match a calculation with all the electrons."}, "notes": ["A Bader charge is not an oxidation state: in a salt it's usually smaller, and in an alloy it also counts how the atoms share the space.", "Our own script averages the atoms' charges, and gives any maximum of the density on a bond between two like atoms of a non-metal or metalloid to those atoms.", "The remaining notes are on the crystal's structure and ground state.", "In our tests on five chlorides and bromides, the gap in r²SCAN with a U was up to 1.5 eV too narrow. We have tested no fluoride, whose gap may be several eV too narrow.", "r²SCAN+U can choose the wrong magnetic order, or give one to a crystal that really has none.", "With a U, an order of the d orbitals can distort a crystal far more than it really does."], "structure": {"cell": {"a": 9.157, "b": 8.989, "c": 3.964, "beta": 114.57}, "sites": [["Ba", "2a", 0, 0, 0], ["V", "4h", 0, 0.3275, 0.5], ["F", "4g", 0, 0.3195, 0], ["F", "4i", 0.3494, 0, 0.3429], ["F", "8j", 0.1496, 0.1698, 0.6453]], "relaxed_in": "r²SCAN+U (U = 1 eV on V)", "starting_structure": "a calculated one from the Alexandria database"}, "values": {"mean_charges_e": {"Ba": 1.75, "V": 2.13, "F": -0.75}, "mean_basin_volumes_Å3": {"Ba": 22.5, "V": 7.9, "F": 13.8}}, "ground_state": {"method": "r²SCAN+U", "program": "our DFT code", "energy_above_hull_meV_per_atom": 64, "magnetic_order": "antiferromagnetic"}, "notes_on_the_results": {"notes": ["The remaining notes are on the crystal's structure and ground state.", "The crystal's relaxation began in space group Immm with 11 atoms in the primitive cell, and didn't keep that symmetry."]}, "run_times": {"this_property": ["Our DFT code, r²SCAN+U single point with Bader charges (22 atoms, 144 k-points, spin-polarised): 53 s on 16 vCPUs (AMD EPYC)."]}}